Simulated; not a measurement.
{"property": "hyperfine couplings of a paramagnetic defect, as ESR and ENDOR would see them", "host": "bulk hexagonal BN", "formula": "BN", "defect": "Si on a site of B next to an interstitial H", "symbol": "Si_B–H_i", "charge": 1, "spin_S": "1/2", "method": "Every coupling is calculated by DFT, and not measured, in the plane-wave PAW program VASP 6.6.1 (a patched build), with the tensors as in Szász, Hornos, Marsman and Gali (Phys. Rev. B 88, 075202). Each is under its method's name: the screened hybrid HSE06; DD-PBE0, an unscreened hybrid with a share of 1/ε∞ = 0.262 of exact exchange (with ε∞ from r²SCAN in our DFT code); the meta-GGA r²SCAN; or the GGA PBEsol. With less exact exchange a trapped carrier tends to spread further. The cell has 168 sites, on the measured lattice (Wyckoff, Crystal Structures, volume 1, 1963), with the Γ point alone, a cutoff of 400 eV and the PAW files B, H, N and Si_GW. The starting structure and the spin came from an earlier search over sites, shapes and spins, in r²SCAN and HSE06 in our DFT code. HSE06 relaxed it at that spin, aiming at forces under 0.05 eV/Å. Each method was then made self-consistent at that one structure and spin, from HSE06's orbitals. The contact term includes VASP's perturbative term for the core's polarisation at B and N, which VASP finds with a GGA's potential in every method. It leaves out the frozen core's polarisation at Si. The calculation is scalar-relativistic, with no spin–orbit coupling, and so has no g shift and no orbital term. It has no vibrations either. Nuclear spins, moments and abundances are from EasySpin's table, after Stone (IAEA INDC(NDS)-0658 and 0650).", "lab_check": "For nuclei other than transition-metal guests' own, the method passed its check against 73 measured couplings of 45 centres: HSE06's median error in a coupling's size was 7%, with 65 within 30%. DD-PBE0's was 7%, r²SCAN's 10% and PBEsol's 19%. HSE06's median error in 16 measured quadrupole couplings' sizes was 8%, and 58 of 71 centres had the point group of their source's model. Signs weren't checked, and many of the measured values were read from abstracts or from others' tables. Another 8 measured centres have no finished calculation.", "known_error": "In tests in HSE06 on a few centres, the largest coupling of the atom with the most spin changed by up to 7% in a cell twice as large (5 centres, in SiC, AlN, Si₃N₄ and HfO₂), by up to 3% with a higher cutoff and finer grids (9 centres), and by under 1% when relaxed further (10). In the first two of those tests, weaker couplings changed by up to 11% and 6%. All of those were at the Γ point. For five more centres in smaller cells of InGaZnO₄, In₂O₃ and ZnO, three of them at a mean-value point, the higher cutoff and finer grids changed none by over 4%. In narrower gaps the spin reaches further, and the errors are larger: for Se⁺ in Si, in PBEsol, 512 sites on a mesh changed the nearest Si's coupling by about 20%, and a weaker one by over a factor of two. Each PAW file was tested on a few small radicals or free ions, against all-electron X2C in PySCF in the same functional, with the coupling's operator by our own code. Each isotope below has VASP's error in a for the worst test with s-like spin, and for the worst with pure p or d spin, whose a comes from polarisation alone, where there was such a test. Those errors are percentages of the all-electron HSE06 value, and a positive one lies on the side away from zero. With p or d spin, much of r²SCAN's and PBEsol's difference from HSE06 in a is this error in the core's treatment, so b and the atoms' spins compare the functionals more fairly. The field gradients weren't tested in that way. Quadrupole couplings of B, Zn, Ga, Ge and In may be somewhat off. Searching 61 defects again, with three times the random moves, found a lower state at 7 of their 183 stable charges (4%).", "definitions": "Couplings are for H = S·A·I, with the state's whole spin S, and include the sign of the isotope's magnetic moment. The isotropic part a is the contact term. The axial part b is half of the dipolar principal value of largest size, so an axial tensor has a + 2b along its axis and a − b across it. At g = 2, 28.0 MHz splits a line by 1 mT. Vzz is the electric field gradient's principal value of largest size, and η is |Vxx − Vyy|/|Vzz|. In the methods other than HSE06, b and Vzz are from the principal values whose axes lie nearest to HSE06's. An atom's spin is the net spin, in electrons, of all the space that is nearer to it than to any other atom, so a vacancy's is shared among its neighbours. The parts by angular momentum are those within its PAW sphere, which misses much of a diffuse orbital and can take in some of a neighbour's. Places are in Å from the defect's middle. They and the axes are in the Cartesian frame of the primitive cell below. A small v is a vacancy.", "notes": ["In the search this charge was never the lowest, at any Fermi level in the gap, so it would be seen only out of equilibrium, as after light or irradiation."], "structure_in_HSE06": {"in_words": "One Si lies 0.69 Å from a 3-fold site of B, with 3 N at 1.69 to 1.80 Å. One H lies between the sites, with 1 N at 1.03 Å. Those two atoms are 2.24 Å apart.", "atoms_as_element_x_y_z_spin": ["Si -0.41 0.24 -1.01 0.58", "H 0.41 -0.24 1.01 0.02", "N 0.82 -0.47 0.09 0.06", "N -0.49 1.84 -0.50 0.05", "N -1.84 -0.50 -0.50 0.05"]}, "spin_on_all_atoms_by_element": {"HSE06": {"B": 0.09, "H": 0.02, "N": 0.32, "Si": 0.58}, "DD-PBE0": {"B": 0.08, "H": 0.02, "N": 0.32, "Si": 0.58}, "r²SCAN": {"B": 0.08, "H": 0.02, "N": 0.32, "Si": 0.58}, "PBEsol": {"B": 0.11, "H": 0.02, "N": 0.32, "Si": 0.54}}, "isotopes": {"²⁹Si": {"I": "1/2", "γ/2π_MHz/T": -8.465, "natural_abundance_percent": 4.6832, "tests_on_radicals": {"with s-like spin": {"all_electron_a_in_HSE06_MHz": -416, "VASP's_error_percent": {"HSE06": 1, "r²SCAN": -5, "PBEsol": 2}}, "with pure p spin": {"all_electron_a_in_HSE06_MHz": -145, "VASP's_error_percent": {"HSE06": 3, "r²SCAN": -15, "PBEsol": 8}}, "VASP's_error_in_b_in_HSE06_percent": -1}}, "¹H": {"I": "1/2", "γ/2π_MHz/T": 42.577, "natural_abundance_percent": 99.9885, "tests_on_radicals": {"with s-like spin": {"all_electron_a_in_HSE06_MHz": 1440, "VASP's_error_percent": {"HSE06": 0, "r²SCAN": 1, "PBEsol": 0}}}}, "¹⁴N": {"I": "1", "γ/2π_MHz/T": 3.078, "Q_barn": 0.02044, "natural_abundance_percent": 99.632, "tests_on_radicals": {"with s-like spin": {"all_electron_a_in_HSE06_MHz": 127, "VASP's_error_percent": {"HSE06": 2, "r²SCAN": 13, "PBEsol": 5}}, "with pure p spin": {"all_electron_a_in_HSE06_MHz": 26.2, "VASP's_error_percent": {"HSE06": 6, "r²SCAN": 67, "PBEsol": 22}}, "VASP's_error_in_b_in_HSE06_percent": 3}}, "¹¹B": {"I": "3/2", "γ/2π_MHz/T": 13.663, "Q_barn": 0.04059, "natural_abundance_percent": 80.1, "tests_on_radicals": {"with s-like spin": {"all_electron_a_in_HSE06_MHz": 375, "VASP's_error_percent": {"HSE06": 1, "r²SCAN": 2, "PBEsol": 4}}, "with pure p spin": {"all_electron_a_in_HSE06_MHz": -22.0, "VASP's_error_percent": {"HSE06": 99, "r²SCAN": -81, "PBEsol": 5}}, "VASP's_error_in_b_in_HSE06_percent": 2}}}, "about_the_shells": "No symmetry was imposed on the runs. The approximate point group has those of the crystal's operations that keep the nearby atoms within 0.07 Å (0.2 Å in a flexible network, if its bonds match), and the main spins and their couplings within 15%, in HSE06 or on a mesh if one was run. Spins and tensors are averaged over it, since the supercell and its k-point often have less symmetry than the defect. Where they split like nuclei by more than that, the group found is too low. A shell is the nuclei of one element that lie about as far from the defect's middle and whose principal values match within about 5% of the largest, by symmetry or by chance. Its values are their mean, and its place, neighbours and axis are those of one of them. Only the defect's own atoms, those with the most spin and the most strongly coupled are given, and none that lies nearly as close to the defect's image in the next cell. The values are for one frozen structure, whose spin can be gathered on fewer atoms than ESR finds. A real centre that hops or tunnels between like distortions shows their average, and one on another of the host's sites may differ.", "approximate_point_group": "Cs", "shells": [{"nucleus": "²⁹Si", "count": 1, "role": "the defect's own and the one with the most spin in HSE06", "place_Å": "-0.41 0.24 -1.01", "neighbours": "3 N at 1.69 to 1.80 Å", "spin_on_each_atom": {"HSE06": 0.578, "DD-PBE0": 0.579, "r²SCAN": 0.579, "PBEsol": 0.543}, "spin_in_its_sphere_in_HSE06": {"s": 0.109, "p": 0.183, "d": 0.008}, "isotropic_a_MHz": {"HSE06": -991, "DD-PBE0": -995, "r²SCAN": -1014, "PBEsol": -925}, "axial_b_MHz": {"HSE06": -63.3, "DD-PBE0": -63.6, "r²SCAN": -62.8, "PBEsol": -58.3}, "principal_values_in_HSE06_MHz": [-1118, -929, -927], "axis_of_b_in_HSE06": "-0.36 0.21 0.91"}, {"nucleus": "¹H", "count": 1, "role": "the defect's own", "place_Å": "0.41 -0.24 1.01", "from_the_nearest_atom_with_the_most_spin_Å": 2.24, "neighbours": "1 N at 1.03 Å", "spin_on_each_atom": {"HSE06": 0.02, "DD-PBE0": 0.02, "r²SCAN": 0.021, "PBEsol": 0.021}, "spin_in_its_sphere_in_HSE06": {"s": 0.006, "p": 0.001}, "isotropic_a_MHz": {"HSE06": 26.2, "DD-PBE0": 26.2, "r²SCAN": 28.9, "PBEsol": 26.6}, "axial_b_MHz": {"HSE06": 3.02, "DD-PBE0": 3.03, "r²SCAN": 3.05, "PBEsol": 3.03}, "principal_values_in_HSE06_MHz": [32.3, 25.9, 20.6]}, {"nucleus": "¹⁴N", "count": 1, "place_Å": "0.82 -0.47 0.09", "from_the_nearest_atom_with_the_most_spin_Å": 1.8, "neighbours": "1 H at 1.03 Å, 2 B at 1.52 Å and 1 Si at 1.80 Å", "spin_on_each_atom": {"HSE06": 0.061, "DD-PBE0": 0.061, "r²SCAN": 0.06, "PBEsol": 0.06}, "spin_in_its_sphere_in_HSE06": {"s": 0.012, "p": 0.034}, "isotropic_a_MHz": {"HSE06": 37.1, "DD-PBE0": 37.2, "r²SCAN": 40.1, "PBEsol": 36.8}, "core's_part_of_a_in_HSE06_MHz": -2.09, "axial_b_MHz": {"HSE06": 3.1, "DD-PBE0": 3.11, "r²SCAN": 3.11, "PBEsol": 2.91}, "principal_values_in_HSE06_MHz": [43.3, 34.1, 33.9], "axis_of_b_in_HSE06": "0.50 -0.29 0.81", "quadrupole_coupling_eQVzz/h_MHz": {"HSE06": 1.74, "DD-PBE0": 1.74, "r²SCAN": 1.88, "PBEsol": 1.63}, "η_in_HSE06": 0.82}, {"nucleus": "¹⁴N", "count": 1, "place_Å": "-0.53 0.28 -3.86", "from_the_nearest_atom_with_the_most_spin_Å": 2.84, "neighbours": "3 B at 1.45 to 1.46 Å", "spin_on_each_atom": {"HSE06": 0.1, "DD-PBE0": 0.1, "r²SCAN": 0.101, "PBEsol": 0.099}, "spin_in_its_sphere_in_HSE06": {"s": 0.007, "p": 0.062}, "isotropic_a_MHz": {"HSE06": 17.7, "DD-PBE0": 17.8, "r²SCAN": 20.7, "PBEsol": 15.9}, "core's_part_of_a_in_HSE06_MHz": -4.65, "axial_b_MHz": {"HSE06": 5.08, "DD-PBE0": 5.09, "r²SCAN": 5.26, "PBEsol": 4.81}, "principal_values_in_HSE06_MHz": [27.9, 12.7, 12.6], "axis_of_b_in_HSE06": "0.10 -0.06 0.99", "quadrupole_coupling_eQVzz/h_MHz": {"HSE06": 0.18, "DD-PBE0": 0.17, "r²SCAN": 0.23, "PBEsol": 0.43}, "η_in_HSE06": 0.15}, {"nucleus": "¹⁴N", "count": 2, "place_Å": "-1.84 -0.50 -0.50", "from_the_nearest_atom_with_the_most_spin_Å": 1.69, "neighbours": "2 B at 1.43 to 1.44 Å and 1 Si at 1.69 Å", "spin_on_each_atom": {"HSE06": 0.054, "DD-PBE0": 0.054, "r²SCAN": 0.053, "PBEsol": 0.054}, "spin_in_its_sphere_in_HSE06": {"s": 0.005, "p": 0.036}, "isotropic_a_MHz": {"HSE06": 14.5, "DD-PBE0": 14.6, "r²SCAN": 16.1, "PBEsol": 13.5}, "core's_part_of_a_in_HSE06_MHz": -2.64, "axial_b_MHz": {"HSE06": 3.1, "DD-PBE0": 3.11, "r²SCAN": 3.12, "PBEsol": 2.96}, "principal_values_in_HSE06_MHz": [20.7, 11.6, 11.3], "axis_of_b_in_HSE06": "-0.50 -0.12 0.86", "quadrupole_coupling_eQVzz/h_MHz": {"HSE06": -1.36, "DD-PBE0": -1.37, "r²SCAN": -1.37, "PBEsol": -1.27}, "η_in_HSE06": 0.33}, {"nucleus": "¹¹B", "count": 2, "place_Å": "-1.78 -0.45 -3.81", "from_the_nearest_atom_with_the_most_spin_Å": 3.19, "neighbours": "3 N at 1.44 to 1.45 Å", "spin_on_each_atom": {"HSE06": 0.005, "DD-PBE0": 0.005, "r²SCAN": 0.005, "PBEsol": 0.008}, "spin_in_its_sphere_in_HSE06": {"p": 0.001}, "isotropic_a_MHz": {"HSE06": -1.91, "DD-PBE0": -1.91, "r²SCAN": -1.91, "PBEsol": -1.54}, "core's_part_of_a_in_HSE06_MHz": -0.23, "axial_b_MHz": {"HSE06": 1.04, "DD-PBE0": 1.04, "r²SCAN": 1.04, "PBEsol": 1.05}, "principal_values_in_HSE06_MHz": [-3.51, -2.39, 0.16], "axis_of_b_in_HSE06": "0.64 0.24 0.73", "quadrupole_coupling_eQVzz/h_MHz": {"HSE06": 3.7, "DD-PBE0": 3.72, "r²SCAN": 3.73, "PBEsol": 3.43}, "η_in_HSE06": 0.06}, {"nucleus": "¹⁴N", "count": 2, "place_Å": "0.73 -1.89 -3.72", "from_the_nearest_atom_with_the_most_spin_Å": 3.63, "neighbours": "3 B at 1.44 to 1.45 Å", "spin_on_each_atom": {"HSE06": 0.011, "DD-PBE0": 0.011, "r²SCAN": 0.012, "PBEsol": 0.011}, "spin_in_its_sphere_in_HSE06": {"s": 0.001, "p": 0.004}, "isotropic_a_MHz": {"HSE06": 2.22, "DD-PBE0": 2.23, "r²SCAN": 2.54, "PBEsol": 2.3}, "core's_part_of_a_in_HSE06_MHz": -0.32, "axial_b_MHz": {"HSE06": 0.5, "DD-PBE0": 0.5, "r²SCAN": 0.58, "PBEsol": 0.47}, "principal_values_in_HSE06_MHz": [3.21, 1.76, 1.68], "axis_of_b_in_HSE06": "-0.18 0.53 0.83", "quadrupole_coupling_eQVzz/h_MHz": {"HSE06": -0.04, "DD-PBE0": -0.05, "r²SCAN": -0.05, "PBEsol": 0.21}}, {"nucleus": "¹¹B", "count": 2, "place_Å": "-1.80 -1.92 -0.33", "from_the_nearest_atom_with_the_most_spin_Å": 2.65, "neighbours": "3 N at 1.42 to 1.47 Å", "spin_on_each_atom": {"HSE06": 0.007, "DD-PBE0": 0.007, "r²SCAN": 0.007, "PBEsol": 0.009}, "spin_in_its_sphere_in_HSE06": {"p": 0.003}, "isotropic_a_MHz": {"HSE06": -1.02, "DD-PBE0": -1.01, "r²SCAN": -0.71, "PBEsol": -0.76}, "core's_part_of_a_in_HSE06_MHz": -0.65, "axial_b_MHz": {"HSE06": 0.65, "DD-PBE0": 0.65, "r²SCAN": 0.65, "PBEsol": 0.66}, "principal_values_in_HSE06_MHz": [-2.31, -1.03, 0.28], "quadrupole_coupling_eQVzz/h_MHz": {"HSE06": 3.7, "DD-PBE0": 3.72, "r²SCAN": 3.73, "PBEsol": 3.42}, "η_in_HSE06": 0.14}], "agreement_between_methods": {"about": "Each is against HSE06. The overlap is 1 − Σ|s − s′|/Σ(|s| + |s′|) over all atoms, and is 1 where their spins are the same. The counts and the mean are over the shells above that have a principal value of 5 MHz or more in HSE06, and the mean is of the changes' sizes, in the principal value whose axis lies nearest to that of HSE06's largest. DD-PBE0 has nearly HSE06's share of exact exchange in this host, so their agreement is little test.", "DD-PBE0": {"overlap_of_the_atoms'_spins": 1.0, "shells_with_the_same_sign_of_a": "5 of 5", "same_strongest_shell": true, "mean_change_in_the_largest_principal_value_percent": 0}, "r²SCAN": {"overlap_of_the_atoms'_spins": 0.99, "shells_with_the_same_sign_of_a": "5 of 5", "same_strongest_shell": true, "mean_change_in_the_largest_principal_value_percent": 7}, "PBEsol": {"overlap_of_the_atoms'_spins": 0.96, "shells_with_the_same_sign_of_a": "5 of 5", "same_strongest_shell": true, "mean_change_in_the_largest_principal_value_percent": 5}}, "host_crystal": {"space_group": "P6_3/mmc", "primitive_cell_Å": ["2.5040 0.0000 0.0000", "-1.2520 2.1685 0.0000", "0.0000 0.0000 6.6610"], "supercell_matrix": [[-2, 3, -1], [-2, 3, 1], [5, 3, -1]], "nearest_image_Å": 12.8}, "run_times": ["a rough start in PBEsol or PBEsol+U, an HSE06 relaxation, and the couplings in HSE06 and then in the three other methods, in VASP (169 atoms): 2,502 s on 16 vCPUs (AMD EPYC)."]}